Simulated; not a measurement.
{"series": "A molecule parts over two of the surface's atoms (the proton's relay: none; the surface: fluorinated monoclinic HfO₂(-111), with 18.3 F per nm²; the site: 2; the cation's halogens: F₄; the atoms to which its halves are drawn: Hf and O)", "what_changes": "the etchant", "about": "These values are gathered from the members' own records, and the series may have further members that aren't given here. A pair of members is compared in the methods that have both. The methods disagree on it if two put it in opposite orders, each by more than any stated margin, and it's otherwise too close to tell if one is within that margin. Signs are counted likewise. A percentage is null where the mean size is within the margin. Agreement between methods doesn't show that they're right.", "quantities": [{"quantity": "the barrier from the lowest earlier minimum on the surface to the saddle, in eV", "methods_and_checks": ["Plane-wave PAW DFT on slabs in the DFT code, with no zero-point terms. A learned potential proposed the structures, r²SCAN+rVV10 converged them, and any other method is a single point on those. This sort of step hasn't been checked against measurements. Where 17 saddles from the same search were set against experiments, mostly for small molecules on silicon and metals, r²SCAN+rVV10's energy from the gas was off by 0.38 eV on average (70% of their mean size), and too low in 16. RPBE has no dispersion term, so can put a state that dispersion binds, as it does a large adsorbed molecule, far too high. The methods' agreement is therefore also counted without it."], "members": [{"member": "HCl", "note": "Its own record lists a doubt.", "r²SCAN+rVV10": 1.1, "HSE06-D3(BJ)": 1.17, "rev-vdW-DF2": 1.19, "RPBE": 1.62, "ωB97M-V": 1.18}, {"member": "HF", "note": "Its path leads to *HfF₄–F + H (on 1 O), in a form 0.60 eV above the lowest product found in r²SCAN+rVV10. The barrier to that one wasn't calculated.", "r²SCAN+rVV10": 1.26, "HSE06-D3(BJ)": 1.37, "rev-vdW-DF2": 1.3, "RPBE": 1.47, "ωB97M-V": 1.33}], "agreement": {"margin": 0.03, "all methods but RPBE": {"on_each_member's_sign": {"agree": 2, "disagree": 0}, "on_each_pair's_order": {"agree": 1, "disagree": 0}}, "all methods": {"on_each_member's_sign": {"agree": 2, "disagree": 0}, "on_each_pair's_order": {"agree": 0, "disagree": 1}}, "HSE06-D3(BJ) against r²SCAN+rVV10": {"on_each_member's_sign": {"agree": 2, "disagree": 0}, "on_each_pair's_order": {"agree": 1, "disagree": 0}, "mean_difference": 0.09, "mean_absolute_difference_as_percent_of_the_mean_size": 7.6, "mean_absolute_difference_in_changes_between_members_as_percent_of_their_mean_size": 25.0}, "rev-vdW-DF2 against r²SCAN+rVV10": {"on_each_member's_sign": {"agree": 2, "disagree": 0}, "on_each_pair's_order": {"agree": 1, "disagree": 0}, "mean_difference": 0.065, "mean_absolute_difference_as_percent_of_the_mean_size": 5.5, "mean_absolute_difference_in_changes_between_members_as_percent_of_their_mean_size": 31.2}, "ωB97M-V against r²SCAN+rVV10": {"on_each_member's_sign": {"agree": 2, "disagree": 0}, "on_each_pair's_order": {"agree": 1, "disagree": 0}, "mean_difference": 0.075, "mean_absolute_difference_as_percent_of_the_mean_size": 6.4, "mean_absolute_difference_in_changes_between_members_as_percent_of_their_mean_size": 6.2}, "RPBE against r²SCAN+rVV10": {"on_each_member's_sign": {"agree": 2, "disagree": 0}, "on_each_pair's_order": {"agree": 0, "disagree": 1}, "mean_difference": 0.365, "mean_absolute_difference_as_percent_of_the_mean_size": 30.9, "mean_absolute_difference_in_changes_between_members_as_percent_of_their_mean_size": 193.8}}}, {"quantity": "the largest rise on the whole way from the reactants to the products, any desorption included, in eV", "methods_and_checks": ["Plane-wave PAW DFT on slabs in the DFT code, with no zero-point terms. A learned potential proposed the structures, r²SCAN+rVV10 converged them, and any other method is a single point on those. This sort of step hasn't been checked against measurements. Where 17 saddles from the same search were set against experiments, mostly for small molecules on silicon and metals, r²SCAN+rVV10's energy from the gas was off by 0.38 eV on average (70% of their mean size), and too low in 16. RPBE has no dispersion term, so can put a state that dispersion binds, as it does a large adsorbed molecule, far too high. The methods' agreement is therefore also counted without it."], "members": [{"member": "HCl", "note": "Its own record lists a doubt.", "r²SCAN+rVV10": 1.1, "HSE06-D3(BJ)": 1.17, "rev-vdW-DF2": 1.19, "RPBE": 1.95, "ωB97M-V": 1.18}, {"member": "HF", "note": "Its path leads to *HfF₄–F + H (on 1 O), in a form 0.60 eV above the lowest product found in r²SCAN+rVV10. The barrier to that one wasn't calculated.", "r²SCAN+rVV10": 1.26, "HSE06-D3(BJ)": 1.37, "rev-vdW-DF2": 1.3, "RPBE": 1.47, "ωB97M-V": 1.33}], "agreement": {"margin": 0.03, "all methods but RPBE": {"on_each_member's_sign": {"agree": 2, "disagree": 0}, "on_each_pair's_order": {"agree": 1, "disagree": 0}}, "all methods": {"on_each_member's_sign": {"agree": 2, "disagree": 0}, "on_each_pair's_order": {"agree": 0, "disagree": 1}}, "HSE06-D3(BJ) against r²SCAN+rVV10": {"on_each_member's_sign": {"agree": 2, "disagree": 0}, "on_each_pair's_order": {"agree": 1, "disagree": 0}, "mean_difference": 0.09, "mean_absolute_difference_as_percent_of_the_mean_size": 7.6, "mean_absolute_difference_in_changes_between_members_as_percent_of_their_mean_size": 25.0}, "rev-vdW-DF2 against r²SCAN+rVV10": {"on_each_member's_sign": {"agree": 2, "disagree": 0}, "on_each_pair's_order": {"agree": 1, "disagree": 0}, "mean_difference": 0.065, "mean_absolute_difference_as_percent_of_the_mean_size": 5.5, "mean_absolute_difference_in_changes_between_members_as_percent_of_their_mean_size": 31.2}, "ωB97M-V against r²SCAN+rVV10": {"on_each_member's_sign": {"agree": 2, "disagree": 0}, "on_each_pair's_order": {"agree": 1, "disagree": 0}, "mean_difference": 0.075, "mean_absolute_difference_as_percent_of_the_mean_size": 6.4, "mean_absolute_difference_in_changes_between_members_as_percent_of_their_mean_size": 6.2}, "RPBE against r²SCAN+rVV10": {"on_each_member's_sign": {"agree": 2, "disagree": 0}, "on_each_pair's_order": {"agree": 0, "disagree": 1}, "mean_difference": 0.53, "mean_absolute_difference_as_percent_of_the_mean_size": 44.9, "mean_absolute_difference_in_changes_between_members_as_percent_of_their_mean_size": 400.0}}}, {"quantity": "the saddle's energy from the gas, in eV", "methods_and_checks": ["Plane-wave PAW DFT on slabs in the DFT code, with no zero-point terms. A learned potential proposed the structures, r²SCAN+rVV10 converged them, and any other method is a single point on those. This sort of step hasn't been checked against measurements. Where 17 saddles from the same search were set against experiments, mostly for small molecules on silicon and metals, r²SCAN+rVV10's energy from the gas was off by 0.38 eV on average (70% of their mean size), and too low in 16. RPBE has no dispersion term, so can put a state that dispersion binds, as it does a large adsorbed molecule, far too high. The methods' agreement is therefore also counted without it."], "members": [{"member": "HCl", "note": "Its own record lists a doubt.", "r²SCAN+rVV10": 0.7, "HSE06-D3(BJ)": 0.74, "rev-vdW-DF2": 0.9, "RPBE": 1.88, "ωB97M-V": 0.82}, {"member": "HF", "note": "Its path leads to *HfF₄–F + H (on 1 O), in a form 0.60 eV above the lowest product found in r²SCAN+rVV10. The barrier to that one wasn't calculated.", "r²SCAN+rVV10": 0.44, "HSE06-D3(BJ)": 0.65, "rev-vdW-DF2": 0.68, "RPBE": 1.4, "ωB97M-V": 0.6}], "agreement": {"margin": 0.03, "all methods but RPBE": {"on_each_member's_sign": {"agree": 2, "disagree": 0}, "on_each_pair's_order": {"agree": 1, "disagree": 0}}, "all methods": {"on_each_member's_sign": {"agree": 2, "disagree": 0}, "on_each_pair's_order": {"agree": 1, "disagree": 0}}, "HSE06-D3(BJ) against r²SCAN+rVV10": {"on_each_member's_sign": {"agree": 2, "disagree": 0}, "on_each_pair's_order": {"agree": 1, "disagree": 0}, "mean_difference": 0.125, "mean_absolute_difference_as_percent_of_the_mean_size": 21.9, "mean_absolute_difference_in_changes_between_members_as_percent_of_their_mean_size": 65.4}, "rev-vdW-DF2 against r²SCAN+rVV10": {"on_each_member's_sign": {"agree": 2, "disagree": 0}, "on_each_pair's_order": {"agree": 1, "disagree": 0}, "mean_difference": 0.22, "mean_absolute_difference_as_percent_of_the_mean_size": 38.6, "mean_absolute_difference_in_changes_between_members_as_percent_of_their_mean_size": 15.4}, "ωB97M-V against r²SCAN+rVV10": {"on_each_member's_sign": {"agree": 2, "disagree": 0}, "on_each_pair's_order": {"agree": 1, "disagree": 0}, "mean_difference": 0.14, "mean_absolute_difference_as_percent_of_the_mean_size": 24.6, "mean_absolute_difference_in_changes_between_members_as_percent_of_their_mean_size": 15.4}, "RPBE against r²SCAN+rVV10": {"on_each_member's_sign": {"agree": 2, "disagree": 0}, "on_each_pair's_order": {"agree": 1, "disagree": 0}, "mean_difference": 1.07, "mean_absolute_difference_as_percent_of_the_mean_size": 187.7, "mean_absolute_difference_in_changes_between_members_as_percent_of_their_mean_size": 84.6}}}, {"quantity": "the adsorption energy, in eV", "methods_and_checks": ["Plane-wave PAW DFT on slabs in the DFT code, with no zero-point terms. A learned potential proposed the structures, r²SCAN+rVV10 converged them, and any other method is a single point on those. This sort of step hasn't been checked against measurements. Where 17 saddles from the same search were set against experiments, mostly for small molecules on silicon and metals, r²SCAN+rVV10's energy from the gas was off by 0.38 eV on average (70% of their mean size), and too low in 16. RPBE has no dispersion term, so can put a state that dispersion binds, as it does a large adsorbed molecule, far too high. The methods' agreement is therefore also counted without it."], "members": [{"member": "HCl", "note": "Its own record lists a doubt.", "r²SCAN+rVV10": -0.4, "HSE06-D3(BJ)": -0.42, "rev-vdW-DF2": -0.28, "RPBE": 0.25, "ωB97M-V": -0.36}, {"member": "HF", "r²SCAN+rVV10": -0.82, "HSE06-D3(BJ)": -0.71, "rev-vdW-DF2": -0.62, "RPBE": -0.08, "ωB97M-V": -0.73}], "agreement": {"margin": 0.03, "all methods but RPBE": {"on_each_member's_sign": {"agree": 2, "disagree": 0}, "on_each_pair's_order": {"agree": 1, "disagree": 0}}, "all methods": {"on_each_member's_sign": {"agree": 1, "disagree": 1}, "on_each_pair's_order": {"agree": 1, "disagree": 0}}, "HSE06-D3(BJ) against r²SCAN+rVV10": {"on_each_member's_sign": {"agree": 2, "disagree": 0}, "on_each_pair's_order": {"agree": 1, "disagree": 0}, "mean_difference": 0.045, "mean_absolute_difference_as_percent_of_the_mean_size": 10.7, "mean_absolute_difference_in_changes_between_members_as_percent_of_their_mean_size": 31.0}, "rev-vdW-DF2 against r²SCAN+rVV10": {"on_each_member's_sign": {"agree": 2, "disagree": 0}, "on_each_pair's_order": {"agree": 1, "disagree": 0}, "mean_difference": 0.16, "mean_absolute_difference_as_percent_of_the_mean_size": 26.2, "mean_absolute_difference_in_changes_between_members_as_percent_of_their_mean_size": 19.0}, "ωB97M-V against r²SCAN+rVV10": {"on_each_member's_sign": {"agree": 2, "disagree": 0}, "on_each_pair's_order": {"agree": 1, "disagree": 0}, "mean_difference": 0.065, "mean_absolute_difference_as_percent_of_the_mean_size": 10.7, "mean_absolute_difference_in_changes_between_members_as_percent_of_their_mean_size": 11.9}, "RPBE against r²SCAN+rVV10": {"on_each_member's_sign": {"agree": 1, "disagree": 1}, "on_each_pair's_order": {"agree": 1, "disagree": 0}, "mean_difference": 0.695, "mean_absolute_difference_as_percent_of_the_mean_size": 113.9, "mean_absolute_difference_in_changes_between_members_as_percent_of_their_mean_size": 21.4}}}, {"quantity": "the reaction energy, in eV", "methods_and_checks": ["Plane-wave PAW DFT on slabs in the DFT code, with no zero-point terms. A learned potential proposed the structures, r²SCAN+rVV10 converged them, and any other method is a single point on those. This sort of step hasn't been checked against measurements. Where 17 saddles from the same search were set against experiments, mostly for small molecules on silicon and metals, r²SCAN+rVV10's energy from the gas was off by 0.38 eV on average (70% of their mean size), and too low in 16. RPBE has no dispersion term, so can put a state that dispersion binds, as it does a large adsorbed molecule, far too high. The methods' agreement is therefore also counted without it."], "members": [{"member": "HCl", "note": "Its own record lists a doubt. Its path ends as *HfF₄–Cl + H (on 1 O).", "r²SCAN+rVV10": 0.64, "HSE06-D3(BJ)": 0.66, "rev-vdW-DF2": 0.9, "RPBE": 1.95, "ωB97M-V": 0.69}, {"member": "HF", "note": "Its path ends as *HfF₄–F + H (on 1 O). It's to the lowest product found, which is at another bond or site than the path. The path's own is +0.43 eV in r²SCAN+rVV10. The lowest product also has O82–Hf103, O92–Hf103 and Hf108–F126 parted, which its energy includes. In the lowest product H134 lies 1.9 Å under Hf114, where it may not get directly from the gas.", "r²SCAN+rVV10": -0.16, "HSE06-D3(BJ)": -0.08, "rev-vdW-DF2": -0.17, "RPBE": -0.26, "ωB97M-V": -0.06}], "agreement": {"margin": 0.03, "all methods but RPBE": {"on_each_member's_sign": {"agree": 2, "disagree": 0}, "on_each_pair's_order": {"agree": 1, "disagree": 0}}, "all methods": {"on_each_member's_sign": {"agree": 2, "disagree": 0}, "on_each_pair's_order": {"agree": 1, "disagree": 0}}, "HSE06-D3(BJ) against r²SCAN+rVV10": {"on_each_member's_sign": {"agree": 2, "disagree": 0}, "on_each_pair's_order": {"agree": 1, "disagree": 0}, "mean_difference": 0.05, "mean_absolute_difference_as_percent_of_the_mean_size": 12.5, "mean_absolute_difference_in_changes_between_members_as_percent_of_their_mean_size": 7.5}, "rev-vdW-DF2 against r²SCAN+rVV10": {"on_each_member's_sign": {"agree": 2, "disagree": 0}, "on_each_pair's_order": {"agree": 1, "disagree": 0}, "mean_difference": 0.125, "mean_absolute_difference_as_percent_of_the_mean_size": 33.8, "mean_absolute_difference_in_changes_between_members_as_percent_of_their_mean_size": 33.8}, "ωB97M-V against r²SCAN+rVV10": {"on_each_member's_sign": {"agree": 2, "disagree": 0}, "on_each_pair's_order": {"agree": 1, "disagree": 0}, "mean_difference": 0.075, "mean_absolute_difference_as_percent_of_the_mean_size": 18.7, "mean_absolute_difference_in_changes_between_members_as_percent_of_their_mean_size": 6.3}, "RPBE against r²SCAN+rVV10": {"on_each_member's_sign": {"agree": 2, "disagree": 0}, "on_each_pair's_order": {"agree": 1, "disagree": 0}, "mean_difference": 0.605, "mean_absolute_difference_as_percent_of_the_mean_size": 176.2, "mean_absolute_difference_in_changes_between_members_as_percent_of_their_mean_size": 176.2}}}]}